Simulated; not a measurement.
{"film": "amorphous In–Si oxide (In:Si = 5:1)", "defect": "an oxygen vacancy", "series": "Oxygen vacancies in amorphous In–Si oxide (In:Si = 5:1), from site to site", "method": "Plane-wave PAW DFT in our DFT code, at the one k-point (¼, ¼, ¼) and at the film's own fixed lattice. r²SCAN found the structures, with the middle of a smooth cutoff at 330 eV in the searches and then at 540 eV. HSE06, DD-PBE0 and HISS are single points at those structures, at 510 eV. DD-PBE0 has 1/ε∞ = 0.274 of exact exchange, by the film's calculated ε∞, and HISS is a double range-separated hybrid. An even number of electrons was relaxed without spin, and then tested for a lower magnetic state in r²SCAN, but in the hybrids only at saddles with a narrow gap. \"HSE06, relaxed\" is no single point, but has each structure converged again in HSE06. At each charge DFT relaxed starting structures about the site, and for a full shell that stayed there a learned potential proposed more. The lowest form at the site was taken, which needn't be the lowest in the cell. Where hops were searched, it then settled, step by step, into any lower minimum that it reaches with its electrons kept, either over less than 0.2 eV or, if that minimum is no hop away, by a way no higher than its lowest hop. Values are for the settled form unless they say otherwise. A vacancy lies at that O site of the perfect film which is left over when all O are matched to those by the least movement, so it can move while trapped electrons stay on some of the same metals. An ionised one often settles at another site, and its main level then includes that move. Annealing, which wasn't done, would let an ionised one find lower sites and the glass close up further about it, and so raise its levels. Where no other start held two electrons, some moved metals or an O by 1 to 3 Å to make room for them, and how fast such a form arises is unknown. A formation energy has the Fermi level at the conduction edge, counts O from ½O₂ and H from ½H₂ at rest, and has Kumagai and Oba's correction for a charge's images. A level (q/q′) is the Fermi level at which those charges tie. Levels are counted from the same method's conduction edge in the perfect cell, with its atoms at rest, so a negative one is in the gap and a positive one in the band. That edge is at Γ, from a 2×2×2 mesh. Electrons that spread over more than a quarter of the atoms are the band's, and give no value. Atoms' shares and charges, lengths and harmonic wavenumbers are r²SCAN's. A free energy adds the ideal gas and three modes for each atom that comes or goes, and no other change in the film's vibrations or edges. To see whether the glass itself had relaxed, each full shell's form was undone, with any missing O put back in the best of up to 25 holes. A form one hop away wasn't, and may include such a gain. It's the end of one of the lowest few hops, and others may end lower. A metal counts as bonded to O and to H within 2.65 and 2.45 Å for In and 2.15 and 1.95 Å for Si. A bond to O is broken or made if it passes that by 0.15 Å on both sides. Coordinates are in Å from the O, the vacant site, the H or the middle of two H.", "film's_making": "The film is modelled by 6 cubic and periodic cells of 155 atoms, with no surface and no hydrogen of their own. They're fully oxidised (In at +3, Si at +4), so no cation dopes them, and they have no carriers. A learned potential cooled each from a melt, at 30 K/ps from 1,900 to 700 K, at no pressure. Its cations began mixed at random, and cells so small can't show whether they would separate. r²SCAN relaxed the cells to zero pressure, though a cube keeps a shear stress, mostly of 1 to 2 GPa, and aged them: it put a vacancy (neutral, and +2) or a proton at each O, or a hydride beside each metal atom, relaxed, undid that and relaxed again, and kept forms that were over 0.04 eV lower with no O–O or metal–metal bond. A wider search can still find lower ones. A sputtered or ALD film isn't made so, and its structure may differ.", "known_errors": "A random sample of defects was repeated, across some tens of amorphous oxides of In or Sn with various other cations. At the same structures, 34 r²SCAN levels differed in VASP by 0.03 eV, and 70 formation energies by 0.05 (root mean squares; 2 and 4% of the gap). From each method's conduction edge, 136 levels lay on average 0.53 eV higher in r²SCAN than in the RPA with G₀W₀'s edge, and 0.38 higher in HSE06 (20 and 14% of G₀W₀'s gap). DD-PBE0's and HISS's differed from the RPA's by 2 and 4% of it (root mean squares), though their gaps are 19 and 23% wider. None of those was a one-electron level, or that of a hydroxyl's own search. The following tests are of the same methods in amorphous In–Ga–Zn oxides, and not in this film. At 34 sites r²SCAN's search was repeated with twice the effort and another seed. Of their 60 forms, 49 kept their energy within 0.05 eV. Seven came out lower, by up to 0.4 eV (about 30% of r²SCAN's gap), and four higher, by up to 0.75. Forms in five compositions were relaxed again in cells eight times as large, in r²SCAN at the lower cutoff and with no new search. Some bare vacancies then gave their electrons to the band, and fell by 0.4 to 1.5 eV (30% of r²SCAN's gap or more), so the small cell can hold forms that a film wouldn't. They were all three neutral ones whose filled level lay within 0.3 eV of the conduction edge, three of 13 from there to 0.7, and seven of nine at +1 within 0.6, but none of 13 deeper forms. With electrons kept at the defect, 39 levels moved by 0.05 eV (root mean square; 4% of that gap), and 81 formation energies by 0.06, but 20 others, in which more than five atoms move over 0.5 Å, by 0.18 (15%). Where the ionised vacancy barely stays at its site, how far it settles depends on the search. ", "lab_check": "Nothing that this method gives for defects in this film has been checked against measurements. Against six measured amorphous oxides with Sn or Mg, HSE06's gaps were on average 31% too narrow, and HISS's and DD-PBE0's 12 and 15% off (root mean squares). What follows is of the same method in oxides of In, Ga and Zn alone. We found no measured thermodynamic level or formation energy of this defect in an amorphous film, so those and their trends with composition are unchecked. In crystalline ZnO, each method makes the vacancy deep, with no stable +1 charge, as is observed. Its filled level's depth there was 32% (1.0 eV) less than its absorption peak's energy in HSE06, which misses our bar of 0.8 eV, and 9 to 11% less in DD-PBE0 and HISS. With no bar set, 53 neutral vacancies' filled levels in amorphous InGaZnO₄ were compared with the mean optical depths of states in two sorts of transistor, which were put down to vacancies only by comparison with DFT. On average HSE06's were 17 and 31% too shallow, DD-PBE0's 36 and 13% too deep, and HISS's within 15%. HSE06's gap of amorphous InGaZnO₄ is 21% under measured ones, and DD-PBE0's and HISS's are 8 to 9% over.", "cell": {"atoms": "In50 Si10 O95", "side_Å": 12.69, "film's_density_g/cm³": 6.14}, "site": "cell 5, site 129 (In2Si), an O that was chosen at random, apart from its cell's others", "that_O_in_the_perfect_film": {"its_metals_(and_how_many_O_each_has)": "Si at 1.62 Å (4 O), In at 2.11 Å (5 O), In at 2.42 Å (6 O)", "Bader_charge_e": -1.52, "electron's_potential_energy_over_the_mean_at_O_eV": -0.17, "atoms_within_3.5_Å_xyz": "O 0.00 0.00 0.00; Si -1.36 -0.87 -0.11; In 1.88 -0.51 0.81; In -0.20 0.52 -2.36; O -1.51 -1.12 -1.73; O -1.27 -2.21 0.81; O -2.75 -0.16 0.36; O 1.25 -1.18 -2.56; O -1.93 1.63 -1.88; O 3.08 0.47 -0.54; O 1.68 0.84 2.57; O 2.13 -2.39 -0.37; O 0.43 3.11 -0.76"}, "cell's_gap_eV": {"r²SCAN": 1.48, "HSE06": 2.53, "DD-PBE0": 3.47, "HISS": 3.5, "HSE06, relaxed": 2.61}, "calculated_static_permittivity_in_the_correction": 13.7, "charges": [{"charge": "+2", "starting_structures": "27, of which 2 went to another place or bonding", "film's_change": {"furthest_move": "Si by 1.19 Å", "move_over_0.5_Å": "1 Si, 4 In and 3 O", "bonds_broken": "6 In–O", "bonds_made": "8 In–O and 1 Si–O"}, "atoms_within_3.5_Å_xyz": "In -0.27 0.42 -2.49; O -1.50 -1.26 -1.85; Si -2.28 -1.57 -0.43; O 1.67 0.83 2.11; O -1.46 -2.33 0.71; In 2.54 -0.76 1.04; O 1.26 -1.11 -2.30; O -2.95 -0.23 0.19; O -1.82 1.61 -1.80; O 2.14 -2.49 -0.18; O 3.26 0.26 -0.59; O 0.52 3.24 -0.73; Si 1.53 -2.61 -1.73", "formation_energy_eV": {"r²SCAN": 2.72, "HSE06": 2.75, "DD-PBE0": 3.52, "HISS": 3.57}, "of_which_the_images'_correction_in_r²SCAN_eV": 0.3}, {"charge": "+1", "starting_structures": "5, of which 2 gave electrons to the conduction band", "trapped_electrons": {"of_the_highest_filled_level": "Si with 3 O has 41% (and gains 0.70 e)"}, "film's_change": {"furthest_move": "O by 0.93 Å", "move_over_0.5_Å": "3 O and 2 In", "bonds_broken": "4 In–O", "bonds_made": "3 In–O"}, "trapped_electrons'_Kohn–Sham_level_eV": {"r²SCAN": -0.46, "HSE06": -0.95, "DD-PBE0": -1.8, "HISS": -1.59, "HSE06, relaxed": -1.09}, "formation_energy_eV": {"r²SCAN": 5.1, "HSE06": 5.12, "DD-PBE0": 5.54, "HISS": 5.76, "HSE06, relaxed": 5.15}, "of_which_the_images'_correction_in_r²SCAN_eV": 0.04}, {"charge": "0", "starting_structures": "28, of which 4 gave electrons to the conduction band", "trapped_electrons": {"of_the_highest_filled_level": "In with 2 O has 34% (and gains 0.93 e), In with 5 O has 9% (and gains 0.25 e)", "closest_of_those_metals": "In–In at 2.88 Å, against 3.92 in the perfect film"}, "film's_change": {"furthest_move": "Si by 1.22 Å", "move_over_0.5_Å": "2 Si, 6 In and 12 O", "bonds_broken": "10 In–O", "bonds_made": "11 In–O and 1 Si–O"}, "atoms_within_3.5_Å_xyz": "In 1.25 0.15 0.16; In -0.22 0.41 -2.30; O -1.56 -1.35 -1.85; O 1.69 0.82 2.08; Si -2.31 -1.59 -0.40; O -1.47 -2.36 0.71; O -2.90 -0.20 0.21; O -1.85 1.67 -1.80; O 1.36 -1.23 -2.70; O 3.22 0.10 -0.64; O 2.13 -2.65 -0.50; O 0.60 3.37 -0.65", "trapped_electrons'_Kohn–Sham_level_eV": {"r²SCAN": -0.84, "HSE06": -1.39, "DD-PBE0": -2.22, "HISS": -1.91, "HSE06, relaxed": -1.48}, "formation_energy_eV": {"r²SCAN": 3.64, "HSE06": 3.43, "DD-PBE0": 3.47, "HISS": 3.8, "HSE06, relaxed": 3.39}}], "level_(+2/0)_from_the_conduction_edge_eV": {"r²SCAN": 0.46, "HSE06": 0.34, "DD-PBE0": -0.03, "HISS": 0.11}, "stable_charge_at_the_conduction_edge,_before_any_hop": {"r²SCAN": "+2", "HSE06": "+2", "DD-PBE0": "0", "HISS": "+2"}, "those_methods_agree_on_it": false, "notes": ["At charge +2, relaxing in HSE06 led to another structure, with a move of 0.5 Å, so that has no value.", "At charge +1, in r²SCAN, the highest filled level lies over the conduction edge or within 0.6 eV of it, so in a larger cell the band may take its electrons.", "At charge +1, the form given is a separate and much higher structure, and not the lowest charge's form with one electron fewer, so no level is taken from it.", "At charge 0, r²SCAN's search found a way under 0.2 eV high on which it gives electrons to the conduction band.", "At charge 0, the film doesn't go back once the defect is undone, but in r²SCAN stays 0.33 eV over where it began."], "note_on_the_runs": "A run of rough relaxations has up to four, with the time of all and the steps of the longest.", "run_times": ["rough r²SCAN relaxations of a search, in our DFT code, 35 runs (154 to 155 atoms): 44 to 1,591 s each on 4 vCPUs (AMD EPYC, Intel Xeon).", "relaxations with a learned potential, and not DFT, 2 runs (154 atoms): 5 s each on one shared H100.", "r²SCAN relaxation and single point, in our DFT code, 5 runs (154 to 155 atoms): 161 to 902 s each on 8 vCPUs (AMD EPYC, Intel Xeon).", "single points in HSE06, DD-PBE0, HISS, with the search for lower states, in our DFT code, 4 runs (154 to 155 atoms): 35 to 89 s each on one H100.", "HSE06 relaxation and single point, in our DFT code, 4 runs (154 to 155 atoms): 20 to 53 s each on one H100.", "the molecule O₂ in each method, in our DFT code (2 atoms): 195 s on 8 vCPUs (AMD EPYC).", "r²SCAN force constants by finite differences, in our DFT code (155 atoms): 176 s on 8 vCPUs (AMD EPYC).", "single points in r²SCAN, HSE06, DD-PBE0, HISS, with the search for lower states, in our DFT code (155 atoms): 107 s on one H100.", "single points in HSE06, with the search for lower states, in our DFT code (155 atoms): 32 s on one H100."]}